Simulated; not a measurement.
{"formula": "BaSnO2", "space_group": "P2_1/c", "property": "relaxed structure and formation energy", "method": {"name": "r²SCAN", "program": "dft", "known_error": "On oxides and halides in our tests, it missed measured formation enthalpies by 0.07 eV per atom and volumes by 1% on average. Its competing phases and elements may have used any of our builds. Put on one zero, their energies agreed within 0.13 meV per atom in nine of ten, but about one magnetic run in fifty ended in another state."}, "notes": ["A learned potential took the relaxation's first steps, and DFT finished it. No distortion of lower symmetry was looked for, except any that an order of spins or orbitals brings, so the crystal may be unstable against one.", "The values with spin–orbit coupling rest on a further run, with no atom moved. All the others leave it out.", "The hull is built from a list of measured and predicted phases of these elements, in the same method. Most of those were relaxed by a learned potential and then loosely by DFT, which in a few left the potential's cell as it was.", "A label such as O1 counts that element's sites, in the structure's order.", "The formation energy is relative to bcc Ba, grey Sn and O₂ molecules.", "Our list of phases has no other structure of this formula, so none was compared.", "The gap in r²SCAN is typically 20 to 30% too narrow, by our tests."], "values": {"formation_energy_eV_per_atom": -2.196, "energy_above_hull_meV_per_atom": 89, "cohesive_energy_eV_per_atom": 4.94, "band_gap_eV": 1.8, "gap_is_direct": false, "least_direct_gap_eV": 1.83, "density_g_per_cm3": 6.04, "volume_Å3_per_atom": 19.8, "magnetic_order": "none", "formation_energy_with_spin_orbit_eV_per_atom": -2.192, "band_gap_with_spin_orbit_eV": 1.8, "least_direct_gap_with_spin_orbit_eV": 1.82, "dimensions_of_bonding": 3, "is_polar": false, "nearest_neighbours_Å": {"Sn–O": 2.05, "Ba–O": 2.72}, "neighbours": {"Ba": "6 O at 2.72 to 3.02 Å [1 more O at 3.60 Å]", "Sn": "3 O (1 at 2.05, 1 at 2.08 and 1 at 2.09 Å) [SnO₃ trigonal pyramid]", "O1": "1 Sn at 2.05 Å and 4 Ba at 2.72 to 2.91 Å", "O2": "2 Sn at 2.08 and 2.09 Å (133° apart) and 2 Ba at 2.73 and 3.02 Å"}, "shortest_distances_of_other_pairs_Å": {"Ba–Sn": 3.71, "Sn–Sn": 3.83, "Ba–Ba": 3.84}, "lowest_mixture_of_other_formulas": [{"formula": "Ba2SnO4", "space_group": "I4/mmm", "share_of_atoms": 0.875, "formation_energy_eV_per_atom": -2.612, "structure_is_from": "the Materials Project"}, {"formula": "Sn", "share_of_atoms": 0.125}], "energy_above_that_mixture_meV_per_atom": 89}, "structure": {"cell": {"a": 5.268, "b": 11.015, "c": 5.464, "beta": 92.37}, "sites": [["Ba", "4e", 0.0149, 0.1263, 0.2418], ["Sn", "4e", 0.4893, 0.6285, 0.7556], ["O", "4e", 0.1221, 0.1288, 0.7329], ["O", "4e", 0.448, 0.6979, 0.1063]], "relaxed_in": "r²SCAN", "before_relaxation": {"source": "a calculated one from the Open Quantum Materials Database", "space_group": "P2_1/c", "cell": {"a": 5.27, "b": 10.969, "c": 5.491, "beta": 92.6}, "sites": [["Ba", "4e", 0.0194, 0.1258, 0.2447], ["Sn", "4e", 0.4856, 0.6269, 0.7471], ["O", "4e", 0.1206, 0.1245, 0.7392], ["O", "4e", 0.4487, 0.6938, 0.1047]]}}, "notes_on_the_results": {"notes": ["Through its 6 O, Ba shares edges with 4 Ba and 2 Sn, and corners with 6 Ba (Ba–O–Ba 133 to 157°) and 4 Sn. Through its 3 O, Sn shares edges with 2 Ba, and corners with 4 Ba and 2 Sn (Sn–O–Sn 133°).", "The relaxed crystal is itself among the listed phases, one from OQMD.", "No moments survive from a start with parallel spins.", "The band gap is indirect, from a point near k = (0.5, 0.39, 0) to the zone-boundary point k = (0.5, 0, 0). At their nearest, the two edges' k-points lie 0.22 Å⁻¹ apart. The least direct gap lies at the zone-boundary point k = (0.5, 0, 0). Here k is in the reciprocal axes of the conventional cell."]}, "run_times": {"relaxation_and_ground_state": ["The learned potential PET-MAD, first guess at the structure, which DFT may not use (16 atoms): 27 s on 4 vCPUs (Intel Xeon).", "r²SCAN single point, 3 runs (16 atoms): from 14 s (18 k-points) to 37 s (128 k-points) on 4 vCPUs (Intel Xeon), summing to 72 s.", "r²SCAN relaxation (16 atoms, 36 k-points, 7 steps): 31 s on 4 vCPUs (Intel Xeon 6975P-C).", "r²SCAN single point with band energies, 3 runs (16 atoms, 36 k-points): from 10 s (bands at 9 k-points) to 41 s (bands at 98 k-points) on 4 vCPUs, summing to 62 s.", "r²SCAN+SOC single point with band energies (16 atoms, 18 k-points, bands at 13 k-points): 19 s on 4 vCPUs (AMD EPYC 9R05).", "Together these used 14 vCPU-minutes."]}}